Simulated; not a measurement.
{"material": "Ru(0001) on Ni₂B(101) (CuAl₂ structure)", "family": "metal films on borides", "design": {"metal": "Ru(0001)", "substrate": "Ni2B(101)"}, "interface": "Ru(0001) on Ni₂B(101) (CuAl₂ structure)", "metal_structure": "hcp", "model": "A clean film on a clean face, at 0 K. It is strained to a common cell with at least six of its atoms to a layer, and never to a smaller one or a multiple of that, even where the two lattices match, so it usually meets the face at many different sites. The work of adhesion is the work to part them, or twice the metal's surface energy if that is less. The contact angle follows from it by the Young–Dupré equation.", "method": "r²SCAN+rVV10 with PAW at 450 eV, in the DFT code. The learned potential PET-MAD searched for the face's reconstruction and the film's placing, and DFT relaxed the lowest that it found, with the ceramic's lower half held and the film's outer layers rigid. There is no dipole correction. Each material's crystal and surface energy, and an insulator's band edges, were calculated once beforehand, and aren't among this design's timed runs.", "check_against_measurements": {"summary": "The work of adhesion was compared with published wetting, mostly read at second hand (Samsonov 1973, Passerone 2006 and 2007, and others). Nearly all is of liquid drops, whose works were divided by 0.78, the median ratio of the liquids' measured tensions to the calculated surface energies. On 18 pairs, changes were 1.21 J/m² off, against 1.36 for predicting none. All 18 were calculated to wet fully, though 13 were measured at over 90°, perhaps on oxidised faces. Each value is then twice the metal's surface energy, whatever the substrate. With one disputed pair, Cu on TiB₂, the method is no better than predicting no change. The height is unchecked. Those pairs are all on TiB₂, ZrB₂ and HfB₂, so the other borides are unchecked, as are films of Sb, Bi and compounds.", "properties": {"work of adhesion": {"bar": "missed, with an error in a change of 1.21 J/m² where at most 0.45 was allowed, and 55% of signs right where 80% were needed", "least_change_taken_as_resolved": "1.3 J/m²"}}}, "work_of_adhesion_J_per_m2": 4.84, "work_to_part_J_per_m2": 4.84, "work_to_part_before_sides_relax_J_per_m2": 5.17, "work_to_part_by_PET_MAD_J_per_m2": 4.01, "given_back_as_sides_relax_J_per_m2": {"film": 0.16, "ceramic": 0.16}, "contact_angle_degrees": 60, "metal_surface_energy_J_per_m2": 3.24, "ceramic_surface_energy_mean_of_both_faces_J_per_m2": 2.85, "first_layer_above_highest_ceramic_atom_angstrom": 1.84, "first_layer_to_nearest_ceramic_atom": {"Ru–Ni": {"least_angstrom": 2.39, "mean_angstrom": 2.48, "film_atoms": 10, "film_atoms_near_the_least": 10, "near_means_within_angstrom": 0.35}, "Ru–B": {"least_angstrom": 2.15, "mean_angstrom": 2.51, "film_atoms": 10, "film_atoms_near_the_least": 5, "near_means_within_angstrom": 0.35}}, "in_the_top_angstrom_of_a_cell_of_the_bare_face": "2 Ni and 1 B", "area_angstrom2": 63.6, "film_principal_strains": [0.0536, -0.0403], "angle_as_laid_between_film_shortest_in_plane_bond_and_face_shortest_repeat_degrees": 25.0, "k_mesh": [5, 2, 1], "crystals": ["Ni₂B is indexed in I4/mcm, with a = 4.919 Å, c = 4.199 Å, as DFT relaxed it. It started from the Crystallography Open Database's entry 1511265, which PET-MAD relaxed first."], "structure_relaxed_by_PET_MAD": {"cell_angstrom": [[2.978, 3.915, 0.0], [-10.296, 7.831, 0.0], [0.0, 0.0, 27.657]], "elements": ["Ni", "Ni", "Ni", "Ni", "B", "B", "B", "B", "Ni", "Ni", "Ni", "Ni", "Ni", "Ni", "Ni", "Ni", "B", "B", "B", "B", "Ni", "Ni", "Ni", "Ni", "Ni", "Ni", "Ni", "Ni", "B", "B", "B", "B", "Ni", "Ni", "Ni", "Ni", "Ni", "Ni", "Ni", "Ni", "B", "B", "B", "B", "Ni", "Ni", "Ni", "Ni", "Ni", "Ni", "Ni", "Ni", "B", "B", "B", "B", "Ni", "Ni", "Ni", "Ni", "Ni", "Ni", "Ni", "Ni", "B", "B", "B", "B", "Ni", "Ni", "Ni", "Ni", "Ru", "Ru", "Ru", "Ru", "Ru", "Ru", "Ru", "Ru", "Ru", "Ru", "Ru", "Ru", "Ru", "Ru", "Ru", "Ru", "Ru", "Ru", "Ru", "Ru", "Ru", "Ru", "Ru", "Ru", "Ru", "Ru", "Ru", "Ru", "Ru", "Ru", "Ru", "Ru", "Ru", "Ru", "Ru", "Ru", "Ru", "Ru", "Ru", "Ru"], "positions_angstrom": [[-2.849, 7.312, 5.5], [-6.912, 7.312, 5.5], [2.299, 3.397, 5.5], [-1.764, 3.397, 5.5], [-4.889, 6.822, 5.764], [-8.952, 6.822, 5.764], [0.259, 2.906, 5.764], [-3.804, 2.906, 5.764], [-3.89, 4.948, 5.913], [-4.975, 8.863, 5.913], [-9.038, 8.863, 5.913], [0.173, 4.948, 5.913], [-1.871, 5.538, 6.981], [-5.934, 5.538, 6.981], [-7.019, 9.453, 6.981], [-0.786, 1.622, 6.981], [-5.967, 7.643, 7.244], [-10.03, 7.643, 7.244], [-0.819, 3.727, 7.244], [-4.882, 3.727, 7.244], [-3.939, 7.116, 7.56], [-8.002, 7.116, 7.56], [1.209, 3.201, 7.56], [-2.854, 3.201, 7.56], [-3.942, 5.039, 8.609], [-5.027, 8.955, 8.609], [-9.09, 8.955, 8.609], [0.121, 5.039, 8.609], [-1.905, 4.539, 8.866], [-5.968, 4.539, 8.866], [-7.053, 8.454, 8.866], [-0.82, 0.624, 8.866], [-1.963, 6.631, 9.126], [-6.026, 6.631, 9.126], [-7.111, 10.546, 9.126], [-0.878, 2.716, 9.126], [-4.021, 7.213, 10.22], [-8.086, 7.204, 10.235], [1.133, 3.266, 10.223], [-2.928, 3.278, 10.206], [-2.986, 5.375, 10.446], [-7.062, 5.385, 10.497], [-8.146, 9.292, 10.538], [-1.901, 1.447, 10.468], [-5.028, 4.893, 10.731], [-6.122, 8.775, 10.743], [0.124, 0.914, 10.75], [-0.95, 4.865, 10.731], [-2.019, 6.726, 11.739], [-6.094, 6.709, 11.84], [-7.169, 10.587, 11.888], [-0.947, 2.78, 11.787], [-4.107, 6.198, 12.077], [-5.178, 10.065, 12.066], [1.043, 2.241, 12.065], [-0.032, 6.218, 12.089], [-3.009, 4.432, 12.319], [-4.153, 8.292, 12.378], [-8.234, 8.238, 12.422], [0.992, 4.392, 12.355], [-5.068, 4.949, 13.532], [-6.228, 8.821, 13.587], [-0.0, 1.01, 13.546], [-1.023, 5.022, 13.564], [-5.148, 7.033, 13.789], [-6.329, 10.989, 13.979], [-0.064, 3.187, 13.658], [-1.071, 7.095, 13.54], [-3.129, 6.532, 13.797], [-7.247, 6.405, 13.859], [-8.405, 10.381, 13.866], [-2.054, 2.654, 13.871], [-7.64, 11.58, 15.844], [-5.17, 12.601, 15.682], [-9.743, 12.987, 15.821], [-7.265, 14.25, 15.707], [-11.726, 14.681, 15.645], [-9.25, 15.922, 15.835], [-13.873, 16.205, 15.696], [-11.351, 17.414, 15.854], [-15.96, 17.756, 15.837], [-13.352, 19.021, 15.799], [-8.188, 12.997, 17.912], [-5.694, 14.12, 17.851], [-10.267, 14.528, 17.858], [-7.746, 15.692, 17.884], [-12.342, 16.067, 17.845], [-9.777, 17.322, 17.904], [-14.352, 17.677, 17.882], [-11.84, 18.888, 17.889], [-6.115, 11.43, 17.893], [-13.948, 20.407, 17.893], [-7.68, 11.518, 20.029], [-5.162, 12.692, 20.029], [-9.739, 13.084, 20.029], [-7.221, 14.258, 20.029], [-11.799, 14.65, 20.029], [-9.28, 15.824, 20.029], [-13.858, 16.216, 20.029], [-11.339, 17.39, 20.029], [-15.917, 17.782, 20.029], [-13.398, 18.956, 20.029], [-8.214, 12.953, 22.157], [-5.695, 14.128, 22.157], [-10.273, 14.519, 22.157], [-7.754, 15.694, 22.157], [-12.332, 16.085, 22.157], [-9.813, 17.26, 22.157], [-14.391, 17.651, 22.157], [-11.873, 18.826, 22.157], [-6.154, 11.387, 22.157], [-13.932, 20.392, 22.157]]}, "structure_relaxed_by_DFT": {"cell_angstrom": [[2.978, 3.915, 0.0], [-10.296, 7.831, 0.0], [0.0, 0.0, 27.657]], "elements": ["Ni", "Ni", "Ni", "Ni", "B", "B", "B", "B", "Ni", "Ni", "Ni", "Ni", "Ni", "Ni", "Ni", "Ni", "B", "B", "B", "B", "Ni", "Ni", "Ni", "Ni", "Ni", "Ni", "Ni", "Ni", "B", "B", "B", "B", "Ni", "Ni", "Ni", "Ni", "Ni", "Ni", "Ni", "Ni", "B", "B", "B", "B", "Ni", "Ni", "Ni", "Ni", "Ni", "Ni", "Ni", "Ni", "B", "B", "B", "B", "Ni", "Ni", "Ni", "Ni", "Ni", "Ni", "Ni", "Ni", "B", "B", "B", "B", "Ni", "Ni", "Ni", "Ni", "Ru", "Ru", "Ru", "Ru", "Ru", "Ru", "Ru", "Ru", "Ru", "Ru", "Ru", "Ru", "Ru", "Ru", "Ru", "Ru", "Ru", "Ru", "Ru", "Ru", "Ru", "Ru", "Ru", "Ru", "Ru", "Ru", "Ru", "Ru", "Ru", "Ru", "Ru", "Ru", "Ru", "Ru", "Ru", "Ru", "Ru", "Ru", "Ru", "Ru"], "positions_angstrom": [[-2.849, 7.312, 5.5], [-6.912, 7.312, 5.5], [2.299, 3.397, 5.5], [-1.764, 3.397, 5.5], [-4.889, 6.822, 5.764], [-8.952, 6.822, 5.764], [0.259, 2.906, 5.764], [-3.804, 2.906, 5.764], [-3.89, 4.948, 5.913], [-4.975, 8.863, 5.913], [-9.038, 8.863, 5.913], [0.173, 4.948, 5.913], [-1.871, 5.538, 6.981], [-5.934, 5.538, 6.981], [-7.019, 9.453, 6.981], [-0.786, 1.622, 6.981], [-5.967, 7.643, 7.244], [-10.03, 7.643, 7.244], [-0.819, 3.727, 7.244], [-4.882, 3.727, 7.244], [-3.939, 7.116, 7.56], [-8.002, 7.116, 7.56], [1.209, 3.201, 7.56], [-2.854, 3.201, 7.56], [-3.942, 5.039, 8.609], [-5.027, 8.955, 8.609], [-9.09, 8.955, 8.609], [0.121, 5.039, 8.609], [-1.905, 4.539, 8.866], [-5.968, 4.539, 8.866], [-7.053, 8.454, 8.866], [-0.82, 0.624, 8.866], [-1.963, 6.631, 9.126], [-6.026, 6.631, 9.126], [-7.111, 10.546, 9.126], [-0.878, 2.716, 9.126], [-4.025, 7.214, 10.2], [-8.09, 7.202, 10.218], [1.13, 3.27, 10.21], [-2.93, 3.277, 10.191], [-2.986, 5.374, 10.432], [-7.062, 5.383, 10.477], [-8.141, 9.283, 10.492], [-1.902, 1.451, 10.459], [-5.027, 4.889, 10.724], [-6.12, 8.772, 10.735], [0.128, 0.918, 10.737], [-0.944, 4.856, 10.721], [-2.009, 6.724, 11.702], [-6.09, 6.714, 11.809], [-7.174, 10.594, 11.845], [-0.937, 2.776, 11.77], [-4.092, 6.199, 12.024], [-5.174, 10.065, 12.035], [1.062, 2.244, 12.03], [-0.015, 6.218, 12.043], [-2.998, 4.43, 12.289], [-4.13, 8.295, 12.342], [-8.214, 8.24, 12.391], [1.009, 4.385, 12.34], [-5.051, 4.96, 13.478], [-6.207, 8.822, 13.53], [0.024, 1.03, 13.488], [-1.028, 5.03, 13.504], [-5.116, 7.033, 13.749], [-6.302, 10.98, 13.861], [-0.054, 3.21, 13.649], [-1.06, 7.095, 13.506], [-3.112, 6.532, 13.742], [-7.236, 6.393, 13.822], [-8.377, 10.373, 13.835], [-2.05, 2.658, 13.829], [-7.621, 11.595, 15.762], [-5.17, 12.567, 15.613], [-9.754, 12.97, 15.739], [-7.264, 14.223, 15.666], [-11.759, 14.651, 15.614], [-9.228, 15.902, 15.761], [-13.88, 16.172, 15.622], [-11.352, 17.407, 15.771], [-15.978, 17.749, 15.76], [-13.352, 19.014, 15.74], [-8.201, 12.974, 17.827], [-5.676, 14.135, 17.782], [-10.265, 14.53, 17.788], [-7.742, 15.695, 17.801], [-12.331, 16.081, 17.777], [-9.787, 17.29, 17.825], [-14.367, 17.667, 17.802], [-11.848, 18.857, 17.807], [-6.13, 11.418, 17.803], [-13.93, 20.402, 17.819], [-7.687, 11.507, 19.909], [-5.169, 12.681, 19.909], [-9.746, 13.073, 19.909], [-7.228, 14.247, 19.909], [-11.806, 14.639, 19.909], [-9.287, 15.813, 19.909], [-13.865, 16.205, 19.909], [-11.346, 17.38, 19.909], [-15.924, 17.771, 19.909], [-13.406, 18.946, 19.909], [-8.221, 12.942, 22.037], [-5.702, 14.117, 22.037], [-10.28, 14.508, 22.037], [-7.761, 15.683, 22.037], [-12.339, 16.074, 22.037], [-9.82, 17.249, 22.037], [-14.398, 17.64, 22.037], [-11.88, 18.815, 22.037], [-6.161, 11.376, 22.037], [-13.939, 20.381, 22.037]]}, "run_times": ["search of a film's placings with PET-MAD (112 atoms): 58 s on 16 vCPUs (Intel Xeon).", "r²SCAN+rVV10 relaxation of a slab, 5 runs (40 to 112 atoms): 35 to 321 s each on 16 vCPUs (AMD EPYC, Intel Xeon)."]}